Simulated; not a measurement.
{"reaction": "SbH2(NMe2) → SbH3 + MeN=CH2", "what": "β-Hydride elimination from NMe2 in (dimethylamido)dihydridoantimony, in the gas", "ligands": {"NMe2": "dimethylamido"}, "about": "Each species is calculated as one uncharged molecule in vacuum, in its lowest form found, whatever its form in a real solid, liquid or vapour. Molecules are chosen to fill series, and some have never been made.", "series": ["β-Hydride elimination from NMe2 in MH2(NMe2), in the gas", "β-Hydride elimination from X in SbH2X, in the gas"], "method": {"program": "The DFT code, in Gaussian basis sets, with all electrons and scalar relativity (X2C).", "structures": "Shapes, conformers and spins were searched with the learned potential OrbMol-v2. The lowest few of each spin were then relaxed in PBE0-D3(BJ), which also gave the harmonic vibrations. That used x2c-TZVPPall on C and H, and the energies' basis on other atoms.", "energies": "Single points on those structures, each with a search for lower electronic states, in x2c-TZVPPall (quadruple zeta from K on) with added diffuse functions, and with no counterpoise correction. Open shells are unrestricted, and so is a singlet where that lowers it. Each species has the spin that is lowest in ωB97M-V, which is the main method. ωB97M(2) is a double hybrid.", "CCSD(T)": "On restricted Hartree–Fock orbitals, in x2c-TZVPPall, plus MP2's change on going to x2c-QZVPPall with added diffuse functions. Hf to Hg instead have cc-pwCVTZ-PP and cc-pwCVQZ-PP, with core potentials. The valence is correlated, with any shells just under it, and the rest is frozen. It isn't extrapolated to a complete basis.", "thermal_terms": "An ideal gas at 1 bar, of rigid rotors with PBE0-D3(BJ)'s unscaled harmonic vibrations. The entropy of modes under about 100 cm⁻¹ is damped by Grimme's formula. Only one conformer counts, so entropies and free energies of floppy molecules are rough. All the methods share these terms, and the spin–orbit shift.", "charges_and_bond_orders": "Intrinsic charges and spin populations come from the DFT code's own form of intrinsic atomic orbitals, and bond orders are Wiberg–Mayer indices in similar orbitals.", "spin_orbit_coupling": "Its shift is that of self-consistent two-component PBE0, in a triple-zeta basis with spin–orbit core potentials on heavy atoms. A light degenerate radical has its first-order lowering instead, and a free F, Cl or Br atom has its hydride's shift plus that lowering (an atom's from the DFT code's built-in PBE atom)."}, "check_against_measurements": "This kind of step is unchecked, as the check had no such case. On 16 measured enthalpies of reductive elimination (of H2, CH4, SiH4 or a halogen, mostly from groups 13 and 14), ωB97M-V is off by a mean of 11 kJ/mol (3.7%), and passes the marks that were set beforehand.", "check_of_the_search": "Of 139 random reactions that were searched again, with 2.5 times the effort and other random starts, 0 of 263 species and 2 of 32 saddles came out over 4 kJ/mol lower. The largest fall in a barrier was 41 kJ/mol (13%). The reaction enthalpies moved by a mean of 0.1 kJ/mol (0.04%). That leaves out 1 whose repeat hadn't ended.", "products_less_reactants": {"enthalpy_at_298_K_kJ_per_mol": {"ωB97M-V": 70.9, "PBE0-D3(BJ)": 80.0, "r²SCAN-D4": 73.3, "ωB97M(2)": 74.2, "CCSD(T)": 69.7}, "agreement": "The 5 values agree on its sign. They span 10 kJ/mol, or 14% of ωB97M-V's.", "its_parts_kJ_per_mol": {"ωB97M-V electronic energy": 88.4, "spin–orbit shift": -0.1, "PBE0-D3(BJ) zero-point energy": -20.7, "heating to 298 K": 3.3}, "PBE0-D3(BJ)_entropy_at_298_K_J_per_mol_K": 148, "ωB97M-V_Gibbs_energy_at_1_bar_kJ_per_mol": {"298 K": 27, "500 K": -3, "700 K": -32}, "D3(BJ)_dispersion's_part_of_PBE0's_value_kJ_per_mol": 10.9}, "barrier": {"path": "One step, in the reactant's spin, in which a hydrogen moves from the ligand's β carbon to the centre, through a four-membered ring. No other mechanism was searched, and one may be faster.", "search": "It's the lowest found in 16 tries with the learned potential OrbMol-v2, refined in PBE0-D3(BJ). It was followed downhill to both sides in PBE0-D3(BJ) too.", "check_against_measurements": "This reaction counts as unchecked, as the check had too few cases like it. A check on 9 measured activation energies (of β-hydride elimination from alkyls of B, Al and Ga, and of the decay of SiH4, Si2H6 and GeH4) missed its marks, as only 5 gave a saddle in PBE0. With ωB97M-V added for such saddles, 9 of the same cases give one, and ωB97M-V is off by a mean of 10 kJ/mol (6.3%), and most on Si2H6, whose saddle lies under its products. Its changes between like molecules are 83% off, and too few are clear for a verdict.", "from_the_separate_reactants_to_the_saddle_without_tunnelling": {"enthalpy_at_298_K_kJ_per_mol": {"ωB97M-V": 287.7, "PBE0-D3(BJ)": 278.1, "r²SCAN-D4": 267.4, "ωB97M(2)": 292.5, "CCSD(T)": 287.0}, "agreement": "The 5 values agree on its sign. They span 25 kJ/mol, or 9% of ωB97M-V's.", "its_parts_kJ_per_mol": {"ωB97M-V electronic energy": 307.9, "spin–orbit shift": 0.1, "PBE0-D3(BJ) zero-point energy": -19.8, "heating to 298 K": -0.4}, "PBE0-D3(BJ)_entropy_at_298_K_J_per_mol_K": -3, "ωB97M-V_Gibbs_energy_at_1_bar_kJ_per_mol": {"298 K": 289, "500 K": 289, "700 K": 290}, "D3(BJ)_dispersion's_part_of_PBE0's_value_kJ_per_mol": -1.4}, "saddle_in_PBE0-D3(BJ)": {"imaginary_wavenumber_cm⁻¹": 873, "breaking": [{"bond": "C–H", "length_Å": 2.042, "order": 0.21}, {"bond": "Sb–N", "length_Å": 2.18, "order": 0.55}], "forming": [{"bond": "Sb–H", "length_Å": 2.122, "order": 0.41}], "moving_hydrogen's_intrinsic_charge_e": -0.35, "centre's_intrinsic_charge_e": 0.58, "atoms_Å": "Sb 0.000 0.000 0.000; H -1.488 -0.833 -0.103; H 0.704 -1.141 -1.197; C -1.144 0.493 -2.914; N -0.388 1.093 -1.845; C -0.598 2.315 -1.480; H -2.127 0.176 -2.544; H -1.280 1.193 -3.742; H -0.617 -0.385 -3.280; H -1.216 2.983 -2.082; H -1.282 1.659 0.329; H 0.006 2.770 -0.712"}}, "rates": {"method": "Transition-state theory for this one path, with no tunnelling or recrossing. It's capped where the step or its reverse would outrun the collisions of hard spheres 5 Å across. It's the forward rate alone, in the high-pressure limit, so a small molecule at a reactor's pressure can be far slower, and a surface far faster. The rates aren't checked against measurements, and an error of 10 kJ/mol changes one 8-fold at 300 °C. The methods share their entropies, whose error can be tenfold too, and isn't in the spread.", "200 °C": {"log10_of_the_rate_per_s": {"ωB97M-V": -18.9, "PBE0-D3(BJ)": -17.9, "r²SCAN-D4": -16.7, "ωB97M(2)": -19.4, "CCSD(T)": -18.8}, "spread_across_methods_in_powers_of_ten": 2.8, "in_ωB97M-V": {"set_by": "the saddle", "ΔH_kJ_per_mol": 288, "log10_of_the_prefactor_of_exp(−ΔH/RT)_per_s": 12.9}}, "300 °C": {"log10_of_the_rate_per_s": {"ωB97M-V": -13.3, "PBE0-D3(BJ)": -12.4, "r²SCAN-D4": -11.4, "ωB97M(2)": -13.7, "CCSD(T)": -13.2}, "spread_across_methods_in_powers_of_ten": 2.3, "in_ωB97M-V": {"set_by": "the saddle", "ΔH_kJ_per_mol": 288, "log10_of_the_prefactor_of_exp(−ΔH/RT)_per_s": 13.0}}, "400 °C": {"log10_of_the_rate_per_s": {"ωB97M-V": -9.3, "PBE0-D3(BJ)": -8.6, "r²SCAN-D4": -7.7, "ωB97M(2)": -9.7, "CCSD(T)": -9.3}, "spread_across_methods_in_powers_of_ten": 1.9, "in_ωB97M-V": {"set_by": "the saddle", "ΔH_kJ_per_mol": 289, "log10_of_the_prefactor_of_exp(−ΔH/RT)_per_s": 13.1}}}, "species": [{"species": "SbH2(NMe2)", "name": "(dimethylamido)dihydridoantimony", "formula": "C2H8NSb", "spin": "singlet", "starts_relaxed": {"by the learned potential": 24, "by DFT, until clearly higher": 1}, "in_PBE0-D3(BJ)": {"bonds_to_the_centre": [{"ligand": "H", "count": 1, "distances_Å": {"Sb–H": 1.731}, "bond_order": 0.93, "relaxed_force_constant_N_per_m": 204, "ligand's_intrinsic_charge_e": -0.14}, {"ligand": "H", "count": 1, "distances_Å": {"Sb–H": 1.712}, "bond_order": 0.96, "relaxed_force_constant_N_per_m": 224, "ligand's_intrinsic_charge_e": -0.11}, {"ligand": "NMe2", "count": 1, "distances_Å": {"Sb–N": 2.033}, "bond_order": 0.87, "relaxed_force_constant_N_per_m": 251, "ligand's_intrinsic_charge_e": -0.33}], "angles_degrees": {"H–Sb–H": [90], "H–Sb–N": [93, 98]}, "centre's_charge_e": {"intrinsic": 0.58, "Bader": 1.2}, "dipole_moment_D": 0.46, "highest_filled_level_eV": -6.32, "orbital_gap_eV": 5.61, "zero_point_energy_kJ_per_mol": 250.1, "entropy_at_298_K_J_per_mol_K": 345, "strongest_harmonic_infrared_bands_[cm⁻¹,km/mol]": [[986, 69], [1869, 214], [1952, 170], [2953, 178], [3034, 96]], "atoms_Å": "Sb 0.000 0.000 0.000; H -1.493 -0.861 0.162; H 0.575 -1.191 -1.086; C -1.353 0.677 -2.571; N -0.570 1.248 -1.501; C -1.096 2.523 -1.064; H -2.385 0.431 -2.272; H -1.410 1.387 -3.404; H -0.884 -0.236 -2.940; H -1.078 3.233 -1.899; H -2.136 2.471 -0.702; H -0.481 2.939 -0.264"}}, {"species": "SbH3", "name": "antimony trihydride", "formula": "H3Sb", "spin": "singlet", "starts_relaxed": {"by the learned potential": 16, "by DFT, until clearly higher": 3}, "in_PBE0-D3(BJ)": {"bonds_to_the_centre": [{"ligand": "H", "count": 3, "distances_Å": {"Sb–H": 1.708}, "bond_order": 0.99, "relaxed_force_constant_N_per_m": 228, "ligand's_intrinsic_charge_e": -0.09}], "angles_degrees": {"H–Sb–H": [92]}, "centre's_charge_e": {"intrinsic": 0.26, "Bader": 0.97}, "dipole_moment_D": 0.26, "highest_filled_level_eV": -7.52, "orbital_gap_eV": 7.17, "zero_point_energy_kJ_per_mol": 50.2, "entropy_at_298_K_J_per_mol_K": 233, "strongest_harmonic_infrared_bands_[cm⁻¹,km/mol]": [[799, 57], [842, 38], [1971, 459]], "atoms_Å": "Sb 0.000 0.000 0.000; H 1.153 -0.791 -0.980; H -1.027 0.261 -1.340; H -0.774 -1.479 0.363"}}, {"species": "MeN=CH2", "name": "N-methylmethanimine", "formula": "C2H5N", "smiles": "C=NC", "spin": "singlet"}], "run_times": ["search over shapes, conformers and spins, with the learned potential OrbMol-v2, 3 runs (4 to 12 atoms): 21 to 46 s each on 4 vCPUs (AMD EPYC).", "PBE0-D3(BJ) relaxations and vibrations, in the DFT code, 3 runs (4 to 12 atoms): 34 to 152 s each on 4 vCPUs (AMD EPYC).", "single points in four functionals, with PBE0's charges and bond orders, in the DFT code, 4 runs (4 to 12 atoms): 22 to 159 s each on 4 vCPUs (AMD EPYC).", "PBE0 single points without and with spin–orbit coupling, in the DFT code, 4 runs (4 to 12 atoms): 4 to 15 s each on 4 vCPUs (AMD EPYC).", "CCSD(T) in a triple-zeta basis, and MP2 in a quadruple-zeta one, in the DFT code, 2 runs (12 atoms): 34 to 37 s each on 16 vCPUs (AMD EPYC).", "CCSD(T) in a triple-zeta basis, and MP2 in a quadruple-zeta one, in the DFT code (4 atoms): 7 s on 4 vCPUs (AMD EPYC).", "CCSD(T) in a triple-zeta basis, and MP2 in a quadruple-zeta one, in the DFT code (8 atoms): 6 s on 8 vCPUs (AMD EPYC).", "search for the saddle point, with the learned potential OrbMol-v2 (12 atoms): 163 s on 4 vCPUs (AMD EPYC).", "PBE0-D3(BJ) saddle search and vibrations, in the DFT code (12 atoms): 331 s on 4 vCPUs (AMD EPYC)."]}